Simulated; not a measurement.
{"formula": "MgPdF6", "space_group": "P-31c", "property": "Seebeck coefficient against doping and temperature", "of": {"carriers": "holes"}, "method": {"name": "Boltzmann equation at a constant relaxation time, on r²SCAN's bands with spin–orbit coupling", "program": "The DFT code and BoltzTraP2 26.3.1", "known_error": "In our only tests with gaps over 1 eV in r²SCAN, on three oxides and TiCoSb, whose gaps reach 2.2 eV, it fell short of all 14 measured coefficients, typically by a third. Our checks add no k-points between the lines that a note describes, so a value can occasionally be off by several times what they show, above all where many bands cross near an edge, as in a supercell."}, "notes": ["Each mass is that of one parabolic band with as many holes and the same conductivity or Seebeck coefficient.", "The values without an axis are for grains of all orientations side by side.", "While one sign of carrier conducts, the coefficient depends on how the relaxation time changes with energy, and not on its length. The second set of values has scattering in proportion to the density of states, which in doped crystals missed measurements by more, nearly always falling short, and sometimes had the wrong sign.", "Doping only moves the Fermi level in the static crystal's bands, which is crude at 10²¹ per cm³. Phonon drag and polarons are left out, and whether the crystal can be so doped or so heated isn't calculated.", "The remaining notes are on the crystal's structure and ground state.", "In our tests on compounds of Rh, Ir, Pd, Pt or Au with oxygen or a halogen, the gap in r²SCAN was typically 30 to 50% narrower than HSE06's, which may itself be too wide."], "caution": "Some of these results are doubtful; see the notes after them.", "values": {"net_doping_per_cm3": [1e+18, 1e+19, 1e+20, 1e+21], "seebeck_coefficient_microvolt_per_K": {"300 K": [785, 587, 388, 190], "600 K": [829, 630, 432, 232], "900 K": [853, 655, 456, 257]}, "seebeck_coefficient_with_scattering_by_density_of_states_microvolt_per_K": {"300 K": [773, 575, 376, 172], "600 K": [809, 610, 412, 210], "900 K": [836, 638, 439, 240]}, "seebeck_coefficient_by_axis_microvolt_per_K": {"a": {"300 K": [793, 595, 397, 200], "600 K": [846, 647, 449, 250], "900 K": [870, 671, 473, 273]}, "c": {"300 K": [782, 584, 385, 185], "600 K": [821, 623, 424, 223], "900 K": [845, 647, 448, 248]}}, "conductivity_over_relaxation_time_1e18_per_ohm_m_s": {"300 K": [0.0051, 0.051, 0.51, 4.9], "600 K": [0.0038, 0.038, 0.37, 3.6], "900 K": [0.0027, 0.027, 0.27, 2.6]}, "conductivity_over_relaxation_time_by_axis_1e18_per_ohm_m_s": {"a": {"300 K": [0.0021, 0.021, 0.21, 2.1], "600 K": [0.0017, 0.017, 0.17, 1.7], "900 K": [0.0014, 0.014, 0.14, 1.3]}, "c": {"300 K": [0.011, 0.11, 1.1, 11], "600 K": [0.0078, 0.078, 0.77, 7.3], "900 K": [0.0054, 0.054, 0.54, 5.1]}}, "fermi_level_below_the_valence_band_top_eV": {"300 K": [-0.19, -0.13, -0.07, 0.0], "600 K": [-0.42, -0.3, -0.18, -0.05], "900 K": [-0.66, -0.48, -0.3, -0.12]}, "conductivity_mass_in_electron_masses": {"300 K": [5.5, 5.5, 5.6, 5.7], "600 K": [7.5, 7.5, 7.5, 7.9], "900 K": [10, 10, 10, 11]}, "seebeck_mass_in_electron_masses": {"300 K": [9.6, 9.6, 9.5, 8.8], "600 K": [6.7, 6.7, 6.7, 6.3], "900 K": [5.4, 5.4, 5.4, 5.2]}, "highest_power_factor_over_relaxation_time_1e10_W_per_m_K2_s": {"300 K": 18, "600 K": 19, "900 K": 17}, "doping_at_that_power_factor_per_cm3": {"300 K": 1e+21, "600 K": 1e+21, "900 K": 1e+21}, "seebeck_coefficient_at_that_power_factor_microvolt_per_K": {"300 K": 190, "600 K": 232, "900 K": 257}, "gap_of_these_bands_eV": 2.32}, "structure": {"cell": {"a": 4.864, "c": 9.17}, "sites": [["Mg", "2c", "1/3", "2/3", 0.25], ["Pd", "2b", 0, 0, 0], ["F", "12i", 0.0121, 0.3259, 0.1217]], "relaxed_in": "r²SCAN", "starting_structure": "a calculated one from the Alexandria database"}, "ground_state": {"method": "r²SCAN", "program": "dft", "energy_above_hull_meV_per_atom": 8, "magnetic_order": "none"}, "notes_on_the_results": {"notes": ["The holes are so heavy that they may hop rather than move in bands, which the calculation assumes.", "The bands have a gap of 2.32 eV, against a gap of 2.32 eV without spin–orbit coupling.", "Within 0.3 eV of their top, the valence bands have maxima at M (one valley), at M (3 valleys, 0.08 eV lower) and at L (3 valleys, shared by 2 bands, 0.28 eV lower). Valleys with a barrier of under 15 meV between them count as one. Where two bands cross, the interpolation can make the crossing look like a valley.", "The sums count the calculated bands' states within 1.2 eV of the band edges, with BoltzTraP2's limit on the Fermi function's argument (fd._FD_XMAX) set to 60. For the second set, our script finds the mean squared velocity at each energy in bins of 0.005 meV, on up to eight randomly shifted k-meshes.", "BoltzTraP2 interpolated the bands from 287 k-points that symmetry leaves distinct, and misses further points near the edges by about 1 meV. The crystal's lattice planes lie up to 9.2 Å apart, so each k-point near a band edge was put on a line of 16 across the zone, at right angles to those planes. As a check, the sums were repeated with lines of half as many, and with a Fourier series that is smoother from one line to the next, each time with other random shifts. That changes the given tables of Seebeck coefficients and conductivities by 1% or less, with a coefficient's size taken as at least 86 μV/K and at most 500.", "The highest power factor is sought among the dopings of 10¹⁷ to 10²¹ per cm³ that give the coefficient the carriers' own sign, and leave the Fermi level within 0.5 eV of the gap. At 300, 600 and 900 K it is still rising at one of those limits.", "The remaining notes are on the crystal's structure and ground state.", "The crystal lies 8 meV per atom above another structure of this formula, a measured one (COD 1537398) in space group R-3."]}, "run_times": {"this_property": ["r²SCAN+SOC single point with band energies, 2 runs (16 atoms, 75 k-points): 12 s (bands at 35 k-points) and 42 s (bands at 78 k-points) on 16 vCPUs (Intel Xeon).", "r²SCAN+SOC single point with band energies (16 atoms, 75 k-points, bands at 208 k-points): 95 s on 16 vCPUs (Intel Xeon).", "BoltzTraP2, band interpolation and Boltzmann transport, 3 runs (16 atoms, 10 bands): from 16 s (147 irreducible k-points) to 18 s (287 irreducible k-points) on 4 vCPUs (AMD EPYC), summing to 52 s.", "BoltzTraP2, band interpolation and search for valleys (16 atoms, 10 bands, 85 irreducible k-points): 3 s on 4 vCPUs (Intel Xeon).", "Together these used 43 vCPU-minutes."]}}